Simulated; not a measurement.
{"formula": "C9H16B10N2", "space_group": "P-1", "property": "refractive index and optical absorption", "method": {"name": "r²SCAN+rVV10 by independent particles, moved to HSE06's gap, without excitons, local fields, phonons or spin–orbit coupling", "program": "dft", "known_error": "In our tests on three crystals of molecules or rare-gas atoms the refractive index was 6 to 9% too high, partly because their relaxed cells are denser than the measured ones."}, "notes": ["The onsets rest on HSE06's gap, which is too narrow in such crystals, and leave out excitons, which lower a real edge and so take back much of that error, or reverse it. In our two tests, that gap lay 0.3 and 0.4 eV above the measured edge of absorption.", "Coordinates of k are in the reciprocal axes of the conventional cell.", "The remaining notes are on the crystal's structure and ground state.", "In a crystal of molecules, the gap in r²SCAN+rVV10 was typically 35 to 45% narrower than by G₀W₀ in our tests."], "structure": {"cell": {"a": 7.094, "b": 8.97, "c": 10.859, "alpha": 86.23, "beta": 76.58, "gamma": 77.81}, "sites": [["C", "2i", 0.0454, 0.3297, 0.2685], ["C", "2i", 0.0727, 0.6937, 0.916], ["C", "2i", 0.0749, 0.3238, 0.4597], ["C", "2i", 0.0754, 0.336, 0.1369], ["C", "2i", 0.1326, 0.7021, 0.6555], ["C", "2i", 0.2472, 0.728, 0.8396], ["C", "2i", 0.281, 0.7325, 0.7084], ["C", "2i", 0.3755, 0.9684, 0.2482], ["C", "2i", 0.3909, 0.627, 0.3017], ["H", "2i", 0.0122, 0.0053, 0.355], ["H", "2i", 0.0532, 0.6903, 1.0181], ["H", "2i", 0.0502, 0.6742, 0.2583], ["H", "2i", 0.1304, 0.3268, 0.5438], ["H", "2i", 0.2108, 0.3627, 0.0785], ["H", "2i", 0.1853, 0.9435, 0.0833], ["H", "2i", 0.2462, 0.4098, 0.8033], ["H", "2i", 0.2824, 0.0791, 0.7081], ["H", "2i", 0.3597, 0.7513, 0.8842], ["H", "2i", 0.3377, 0.993, 0.4833], ["H", "2i", 0.3691, 0.0894, 0.2305], ["H", "2i", 0.3768, 0.1094, 0.9548], ["H", "2i", 0.4169, 0.7597, 0.6517], ["H", "2i", 0.3904, 0.5068, 0.3203], ["H", "2i", 0.4241, 0.602, 0.0689], ["H", "2i", 0.4263, 0.3508, 0.5324], ["B", "2i", 0.1612, 0.9156, 0.3231], ["B", "2i", 0.1824, 0.7328, 0.2639], ["B", "2i", 0.2376, 0.7518, 0.413], ["B", "2i", 0.2653, 0.8772, 0.1609], ["B", "2i", 0.3576, 0.9073, 0.401], ["B", "2i", 0.3949, 0.319, 0.7735], ["B", "2i", 0.408, 0.6891, 0.1498], ["B", "2i", 0.4159, 0.1367, 0.7131], ["B", "2i", 0.4729, 0.1547, 0.8617], ["B", "2i", 0.4991, 0.7182, 0.3887], ["N", "2i", 0.111, 0.7036, 0.5311], ["N", "2i", 0.1727, 0.3448, 0.3442]], "relaxed_in": "r²SCAN+rVV10", "starting_structure": "a measured one from the Crystallography Open Database"}, "values": {"refractive_index_at_long_wavelengths": 1.82, "electronic_permittivity": 3.31, "refractive_index_at_589_nm": 1.86, "refractive_index_at_589_nm_by_polarisation": {"at 22° from b": 1.69, "at 23° from a": 1.91, "at 7° from c": 1.97}, "birefringence_at_long_wavelengths": 0.252, "birefringence_at_589_nm": 0.287, "abbe_number": 29, "onset_of_direct_absorption_at_1_per_μm_eV": 4.82, "onset_above_band_gap_eV": 0.05, "onset_of_direct_absorption_at_10_per_μm_eV": 4.87, "direct_absorption_at_589_nm_per_μm": 0, "efficiency_of_an_ideal_solar_cell_0.5_μm_thick_by_direct_absorption_percent": 0.0}, "ground_state": {"method": "r²SCAN+rVV10", "program": "dft", "energy_above_hull_meV_per_atom": 213, "magnetic_order": "none"}, "notes_on_the_results": {"notes": ["Every transition is moved up by 0.75 eV, which makes the least direct gap 4.79 eV, as in HSE06. That is also its band gap, to within 0.02 eV.", "The transition across r²SCAN+rVV10's least direct gap, at the zone-boundary point k = (0, 0.5, 0.5), is forbidden or nearly so: its Kane energy 2|p|²/m is under 0.01 eV. The first transition at that point whose mean Kane energy is 1 eV or more lies 0.06 eV higher. But absorption is strong just above that gap, so the transition across the least direct gap doesn't describe the edge.", "Some polarisation reaches 1 per μm at 4.81 eV, and at 5.64 eV all of them do, a spread of 0.82 eV. The first polarisation lies along c and the last at 22° from b, 85° apart. In between, the strongest absorption falls back to 0.52 per μm, at 5.50 eV.", "Up to 12 eV, the mean ε₂, smoothed by 0.1 eV, has peaks of 4.2 at 5.0 eV, 2.4 at 6.0 eV and 5.4 at 8.1 eV."]}, "run_times": {"this_property": ["HSE06 single point with band energies (74 atoms, 12 k-points, bands at 6 k-points): 32 s on 32 vCPUs (Intel Xeon).", "r²SCAN+rVV10 single point with independent-particle optics (74 atoms, 32 k-points, 259 bands, k·p interpolation between the k-points): 96 s on 16 vCPUs (Intel Xeon).", "r²SCAN+rVV10 single point with independent-particle optics (74 atoms, 32 k-points, 1 k-point for the optics, 108 empty bands): 46 s on 16 vCPUs (Intel Xeon).", "Together these used 55 vCPU-minutes."]}}